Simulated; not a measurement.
{"property": "core-level binding energies and their shifts (XPS)", "surface": "bare Ge(100), with buckled dimers (p(2×2))", "species": "benzotriazole (benzotriazole), adsorbed whole. 1 of its N is bonded to 1 Ge of the surface.", "structure_from": "r²SCAN+rVV10 in our DFT code relaxed it, after a search with a learned potential. It's the lowest structure found in which the adsorbate stays whole, and its reactions, which may lead lower, weren't searched for. In that functional it lies at -1.46 eV from the clean slab and the free adsorbate.", "series": ["Core levels after adsorption of aromatic rings on bare Ge(100), with buckled dimers (p(2×2)), changing the ring"], "slab": "The slab was cut from the bulk crystal, with 7 atomic layers and an H-capped back. The lowest 2 layers and their H are held. Here its cell has 56 Ge, 21 H, 6 C and 3 N in all, on 1.28 nm², which makes 0.78 of the added species per nm². The p(2×2) buckling stands in for the real face's closely related c(4×2).", "definition": "A binding energy is the energy that takes one electron out of that atom's core shell, with the other electrons relaxed and the nuclei held, as in the main line of an X-ray photoelectron spectrum (XPS). It counts from the clean face's vacuum level, with the substrate's own lines held where they are on the clean face, as spectra are aligned in practice. A measured spectrum counts from the sample's Fermi level, and so lies several eV lower, so it's the distances between the lines here, the substrate's included, that compare with one. A shift is this line less the other, so that a positive one is a higher binding energy. Its initial-state part is the change in the depth of the shell's Kohn–Sham level without a hole, and its final-state part is the rest, which is negative where the hole is better screened. Satellites, multiplets and vibrations are left out.", "method": "Plane-wave PAW DFT in VASP 6.6.1, in r²SCAN, HSE06 and PBEsol, all on that one structure, with a cutoff of 450 eV, real-space projectors, Gaussian smearing of 0.05 eV, a shifted 2×2 mesh, and the Coulomb kernel cut off across the vacuum. The PAW files are Ge_d, H, C and N_GW. Each energy is the difference of two self-consistent total energies, with and without the hole (ΔSCF). The hole is spherical and has no spin, and the rest of the core is frozen. The runs have no spin. The electron leaves the slab. Our own classical correction turns the thin slab, with a hole in every cell, into a thick solid with one hole. It treats the hole as a charge in a layered dielectric (after Komsa and Pasquarello, Phys. Rev. Lett. 110, 095505, 2013), whose permittivity is the slab's own answer to a field in r²SCAN. With a hole the bands' fillings are held, with few or no empty bands, so VASP's warnings of too few bands and of their order are expected. The energy is minimised until a step gains under 3 meV, or for at most 16 steps (twice, if those still gain over 30), in PBEsol from the ground state's orbitals, and then in each other functional from the last one's. That aims at the state which grows out of the ground state, though where the hole pulls an empty level down, electrons can drift into it. Ge's 3d shell is in the valence, so a hole in its 3p shell stands in for one in 3d. HSE06 took one point of that mesh, plus r²SCAN's change from there to the whole mesh. Charges are Bader's, from critic2, and count the hole's own. They're only a rough guide to a shift, since a hole makes its atom's basin swell, and the border between two atoms of one element moves easily. So a species' gain of Bader electrons overstates what the hole draws from the slab, most of all where its atom is bonded to the surface. A bond here is a distance within about 0.4 Å of the sum of two covalent radii.", "scale": "The calculation gives only differences, so each functional is made to match one measured line of each element, which no shift depends on: N 1s at 405.52 eV in NH3 gas (as given by Jana and Herbert, 2023); C 1s at 290.84 eV in CH4 gas (as given by Wang and Chong, 2025); Ge 3d5/2 at 36.85 eV in GeH4 gas (our estimate from the unresolved doublet's 36.9 eV in Perry and Jolly, 1973, on a later calibration).", "known_errors": "Our lab check was on bare and ended faces of Si, Ge, diamond and SiC, small organic molecules on Si and Ge, and bare III–V faces. r²SCAN missed 31 measured shifts between two lines of one element in one sample by 0.12 eV on average, or 25% of their mean size (HSE06 by 0.12 eV and PBEsol by 0.14 eV), and by 0.6 at most, and had the right sign in 24 of the 25 of 0.2 eV or more. It missed 6 distances between lines of unlike elements by 0.17 eV on average, or 0.06% (HSE06 by 0.16 eV and PBEsol by 0.24 eV), and by 0.3 at most. In a change of those from one species or surface to another it missed by 0.23 eV, or 25% of the changes' mean size. That met our own marks. It had no case like this one, with such a species on this sort of substrate, so these values' errors may be larger. On the molecules by which we chose the PAW files, r²SCAN's shifts differed on average from those of all-electron PySCF, whose whole core relaxes, by 0.04 eV for N (1%; 8 molecules; 0.02 eV in the final-state part alone), 0.05 eV for C (1%; 10 molecules; 0.03 eV in the final-state part alone) and 0.04 eV for Ge (1%; 5 molecules; 0.10 eV in the final-state part alone). In tests on a few insulators and semiconductors, a line moved by 0.03 eV on average and 0.16 at most with the holes twice as far apart, at the same coverage (21 holes, in PBEsol); by 0.03 eV on average and 0.10 at most with a thicker slab (9 holes, in PBEsol); by 0.01 eV on average and 0.08 at most with a finer k-mesh (15 holes, in PBEsol); by 0.03 eV on average and 0.13 at most with a cutoff of 600 eV and exact projectors (9 holes, in r²SCAN). No shift of a surface species from a free molecule was checked against measurements, and such a one also has the error of the face's vacuum level. The lines are for this coverage, and include the field of the species in the other cells. In three PBEsol tests outside metals, a quarter of the coverage moved a line by 0.14 to 0.37 eV, or 14 to 27% of the species' change to the vacuum level. A line also depends on its structure: bonds 0.02 Å shorter moved one molecule's Hf 4f by 0.22 eV.", "substrate": {"about": "Its own lines are of a hole on one atom near the clean slab's middle, which is only 4 Å under its outermost atoms, moved by their initial-state shifts to the mean of that element's atoms there.", "binding_energy_eV": {"Ge 3d5/2": {"r²SCAN": 33.8, "HSE06": 33.82, "PBEsol": 33.82}}, "standard_deviation_of_those_atoms'_levels_in_r²SCAN_eV": {"Ge": 0.07}, "electronic_permittivity_in_the_slab's_middle_in_r²SCAN": 16.1, "change_of_the_vacuum_level_from_the_clean_face's_in_r²SCAN_eV": -1.27}, "lines": [{"line": "N 1s", "atom": "N1", "which_is": "N in benzotriazole, bonded to N and C, and to Ge of the surface", "atoms_like_it_with_itself": 1, "bond_lengths_ang": {"N": [1.3], "C": [1.37], "surface Ge": [2.05]}, "height_over_the_clean_face's_outermost_heavy_atom_ang": 1.1, "rerun": "So r²SCAN and HSE06 were run again from r²SCAN's own ground state, which stops sooner, with less of that transfer, and those are the values here. Where a transfer is real, the first value may be the better one. PBEsol's correction for the images takes the new dipole too. At first r²SCAN gave 405.45 eV.", "doubt": "Its energy was slow to settle, probably as electrons drifted into a level that the hole pulls down. So every functional's value may include some or all of that transfer, and a measured line may be split, or lie higher. ", "binding_energy_eV": {"r²SCAN": 405.74, "PBEsol": 405.71}, "shifts": [{"from": "free benzotriazole's N bonded to N and C", "eV": {"r²SCAN": 0.56, "PBEsol": 0.45}, "initial-state_part_in_r²SCAN_eV": 2.82, "final-state_part_in_r²SCAN_eV": -2.26}], "in_r²SCAN": {"bader_charge_without_and_with_the_hole_e": [-0.75, -0.85], "species'_gain_of_bader_electrons_with_the_hole": 0.35, "correction_for_the_hole's_images_already_included_eV": 2.71}}, {"line": "C 1s", "atom": "C2", "which_is": "C in benzotriazole, bonded to N and 2 C", "atoms_like_it_with_itself": 2, "bond_lengths_ang": {"N": [1.37], "C": [1.4, 1.4]}, "height_over_the_clean_face's_outermost_heavy_atom_ang": 2.2, "rerun": "So r²SCAN and HSE06 were run again from r²SCAN's own ground state, which stops sooner, with less of that transfer, and those are the values here. Where a transfer is real, the first value may be the better one. PBEsol's correction for the images takes the new dipole too. At first r²SCAN gave 291.23 eV.", "doubt": "Its energy was slow to settle, probably as electrons drifted into a level that the hole pulls down. So every functional's value may include some or all of that transfer, and a measured line may be split, or lie higher. ", "binding_energy_eV": {"r²SCAN": 291.34, "HSE06": 291.41, "PBEsol": 291.31}, "shifts": [{"from": "free benzotriazole's C bonded to N and 2 C (the one at 291.17 eV in r²SCAN, 1.38, 1.40 and 1.41 Å from its heavy neighbours)", "eV": {"PBEsol": 0.02}, "initial-state_part_in_r²SCAN_eV": 1.91, "final-state_part_in_r²SCAN_eV": -1.74}], "in_r²SCAN": {"bader_charge_without_and_with_the_hole_e": [0.4, -0.81], "species'_gain_of_bader_electrons_with_the_hole": 0.28, "range_of_the_like_atoms'_initial-state_shifts_from_this_one_eV": [0.0, 0.27], "correction_for_the_hole's_images_already_included_eV": 2.86}}, {"line": "N 1s", "atom": "N3", "which_is": "N in benzotriazole, bonded to 2 N", "atoms_like_it_with_itself": 1, "bond_lengths_ang": {"N": [1.3, 1.32]}, "height_over_the_clean_face's_outermost_heavy_atom_ang": 0.9, "doubt": "Its energy was slow to settle, probably as electrons drifted into a level that the hole pulls down. So every functional's value may include some or all of that transfer, and a measured line may be split, or lie higher. ", "binding_energy_eV": {"r²SCAN": 405.17, "HSE06": 405.39, "PBEsol": 405.1}, "shifts": [{"from": "free benzotriazole's N bonded to 2 N", "eV": {"r²SCAN": -0.99, "HSE06": -0.91, "PBEsol": -1.13}, "initial-state_part_in_r²SCAN_eV": 1.88, "final-state_part_in_r²SCAN_eV": -2.87}], "in_r²SCAN": {"bader_charge_without_and_with_the_hole_e": [-0.03, -0.41], "species'_gain_of_bader_electrons_with_the_hole": 0.66, "correction_for_the_hole's_images_already_included_eV": 2.44}}, {"line": "N 1s", "atom": "N4", "which_is": "N in benzotriazole, bonded to H, N and C", "atoms_like_it_with_itself": 1, "bond_lengths_ang": {"H": [1.03], "N": [1.32], "C": [1.36]}, "height_over_the_clean_face's_outermost_heavy_atom_ang": 2.0, "rerun": "So r²SCAN and HSE06 were run again from r²SCAN's own ground state, which stops sooner, with less of that transfer, and those are the values here. Where a transfer is real, the first value may be the better one. PBEsol's correction for the images takes the new dipole too. At first r²SCAN gave 406.24 eV.", "doubt": "Its energy was slow to settle, probably as electrons drifted into a level that the hole pulls down. So every functional's value may include some or all of that transfer, and a measured line may be split, or lie higher. ", "binding_energy_eV": {"r²SCAN": 406.44, "HSE06": 406.47, "PBEsol": 406.36}, "shifts": [{"from": "free benzotriazole's N bonded to H, C and N", "eV": {"r²SCAN": -0.48, "HSE06": -0.5, "PBEsol": -0.62}, "initial-state_part_in_r²SCAN_eV": 1.69, "final-state_part_in_r²SCAN_eV": -2.17}], "in_r²SCAN": {"bader_charge_without_and_with_the_hole_e": [-0.85, -0.95], "species'_gain_of_bader_electrons_with_the_hole": 0.41, "correction_for_the_hole's_images_already_included_eV": 2.69}}, {"line": "C 1s", "atom": "C5", "which_is": "C in benzotriazole, bonded to H and 2 C", "atoms_like_it_with_itself": 4, "bond_lengths_ang": {"H": [1.08], "C": [1.38, 1.4]}, "height_over_the_clean_face's_outermost_heavy_atom_ang": 2.8, "rerun": "So r²SCAN and HSE06 were run again from r²SCAN's own ground state, which stops sooner, with less of that transfer, and those are the values here. Where a transfer is real, the first value may be the better one. PBEsol's correction for the images takes the new dipole too. At first r²SCAN gave 290.15 eV.", "doubt": "Its energy was slow to settle, probably as electrons drifted into a level that the hole pulls down. So every functional's value may include some or all of that transfer, and a measured line may be split, or lie higher. ", "binding_energy_eV": {"r²SCAN": 290.45, "HSE06": 290.46, "PBEsol": 290.41}, "shifts": [{"from": "free benzotriazole's C bonded to H and 2 C (the mean of 4 such atoms, at 290.61 eV in r²SCAN, which lie from 290.48 to 290.77)", "eV": {"r²SCAN": -0.16, "HSE06": -0.19, "PBEsol": -0.28}, "initial-state_part_in_r²SCAN_eV": 1.4, "final-state_part_in_r²SCAN_eV": -1.56}], "in_r²SCAN": {"bader_charge_without_and_with_the_hole_e": [0.07, -1.22], "species'_gain_of_bader_electrons_with_the_hole": 0.22, "range_of_the_like_atoms'_initial-state_shifts_from_this_one_eV": [-0.13, 0.16], "correction_for_the_hole's_images_already_included_eV": 2.95}}, {"line": "Ge 3d5/2", "atom": "Ge6", "which_is": "surface Ge bonded to 3 Ge, and to N of the species", "atoms_like_it_with_itself": 1, "bond_lengths_ang": {"Ge": [2.46, 2.47, 2.57], "species N": [2.05]}, "height_over_the_clean_face's_outermost_heavy_atom_ang": -0.6, "binding_energy_eV": {"r²SCAN": 34.2, "HSE06": 34.27, "PBEsol": 34.19}, "shifts": [{"from": "the substrate's own line", "eV": {"r²SCAN": 0.4, "HSE06": 0.45, "PBEsol": 0.36}, "initial-state_part_in_r²SCAN_eV": 0.26, "final-state_part_in_r²SCAN_eV": 0.14}], "in_r²SCAN": {"bader_charge_without_and_with_the_hole_e": [0.3, 0.13], "correction_for_the_hole's_images_already_included_eV": 2.33}}], "agreement_of_the_functionals": {"shifts_whose_sign_they_agree_on": 5, "shifts_whose_sign_they_disagree_on": 0, "other_shifts_within_0.1_eV_of_zero_in_one_or_more": 1, "their_mean_span": "0.14 eV, or 30% of the shifts' mean size"}, "clean_face's_top_atoms'_binding_energies_in_r²SCAN_eV": ["Ge bonded to 3 Ge, 0.0 Å deep: 33.29", "Ge bonded to 4 Ge, 1.6 Å deep: 33.65", "Ge bonded to 3 Ge, 0.8 Å deep: 33.86"], "structure": {"about": "In Å, with z along the outward normal. The atoms with lines are numbered, and the rest of the species and the slab's nearest atoms follow.", "cell_ang": [[11.313, 0.0, 0.0], [0.0, 11.313, 0.0], [0.0, 0.0, 26.0]], "atoms": ["N1 0.00 0.00 0.00", "C2 -0.45 -0.64 1.13", "N3 -0.59 1.15 -0.13", "N4 -1.42 1.30 0.89", "C5 -0.15 -1.89 1.68", "Ge6 0.87 -0.72 -1.71", "C -0.83 -2.23 2.83", "C -1.79 -1.37 3.41", "C -2.10 -0.14 2.87", "C -1.41 0.21 1.71", "H -0.64 -3.18 3.30", "H -2.31 -1.70 4.30", "H -2.84 0.51 3.31", "H -2.07 2.09 0.82", "H 0.59 -2.54 1.23", "Ge 1.80 1.33 -2.72", "Ge -1.17 -1.66 -2.74", "Ge -3.11 3.29 -1.14", "Ge 2.64 -2.46 -1.05", "Ge 3.05 -0.06 -4.30", "Ge 0.22 -2.91 -4.31"]}, "run_times": ["the ground state of a slab in VASP, in PBEsol and then r²SCAN, with its answer to a field (86 atoms): 1,225 s on 16 vCPUs (Intel Xeon).", "the ground state of a slab in VASP, in PBEsol and then r²SCAN and then HSE06 (86 atoms): 1,978 s on 16 vCPUs (Intel Xeon).", "a core hole of a slab in VASP, in PBEsol and then r²SCAN, 6 runs (86 atoms): 702 to 1,104 s each on 16 vCPUs (AMD EPYC, Intel Xeon).", "a core hole of a slab in VASP, in PBEsol and then r²SCAN and then HSE06, 6 runs (86 atoms): 1,484 to 2,359 s each on 16 vCPUs (AMD EPYC, Intel Xeon).", "a core hole of a slab in VASP, in r²SCAN, 4 runs (86 atoms): 737 to 998 s each on 16 vCPUs (AMD EPYC, Intel Xeon).", "a core hole of a slab in VASP, in r²SCAN and then HSE06, 4 runs (86 atoms): 2,117 to 2,999 s each on 16 vCPUs (AMD EPYC, Intel Xeon)."]}